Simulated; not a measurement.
{"formula": "CaCoNpO6", "space_group": "P-31c", "property": "magnetic ground state among collinear orders", "method": {"name": "r²SCAN+U (U = 2.3 eV on Co and 1 eV on Np)", "program": "dft", "known_error": "On oxides and halides with a U in our tests, it told rightly whether a magnet has a net moment or is an antiferromagnet in 158 of 184, missed measured ordered moments by 0.3 μB on average, and gave an order to 10 of 11 that really have none."}, "notes": ["The values leave out spin–orbit coupling.", "With spin–orbit coupling a gap in r²SCAN+U is usually too narrow, so it needn't be nearer the real one than the gap without."], "values": {"magnetic_order": "none", "kind_of_order_is_decided_in_this_method": true, "net_moment_μB_per_formula_unit": 0.0}, "structure": {"cell": {"a": 5.127, "c": 10.168}, "sites": [["Ca", "2b", 0, 0, 0], ["Co", "2c", "1/3", "2/3", 0.25], ["Np", "2d", "2/3", "1/3", 0.25], ["O", "12i", 0.015, 0.368, 0.1445]], "relaxed_in": "r²SCAN+U (U = 2.3 eV on Co and 1 eV on Np)", "starting_structure": "a calculated one from the Alexandria database"}, "ground_state": {"method": "r²SCAN+U", "program": "dft", "energy_above_hull_meV_per_atom": 112}, "notes_on_the_results": {"notes": ["This is the lowest state found from six collinear starts. With the two compared states relaxed and with the full k-points, this state lies 387 meV per Co below parallel spins.", "A run that starts from free atoms' orbitals, with high parallel spins, ends instead in another insulating state with moments of 2.9 μB. That lies 94 meV per atom above the lowest state that a search of the orbitals finds, with both on a starting guess that a learned potential had relaxed and DFT hadn't."]}}